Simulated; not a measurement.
{"formula": "Ca2NiIrN2", "space_group": "P4_2/mnm", "property": "relaxed structure and formation energy", "method": {"name": "r²SCAN", "program": "dft", "known_error": "On compounds other than oxides and halides in our tests, it missed measured formation enthalpies by 0.06 eV per atom and volumes by 1.6% on average. Its competing phases and elements may have used one too. Put on one zero, their energies agreed within 0.13 meV per atom in nine of ten, but about one magnetic run in fifty ended in another state."}, "notes": ["A learned potential took the relaxation's first steps, and DFT finished it. No distortion of lower symmetry was looked for, except any that an order of spins or orbitals brings, so the crystal may be unstable against one.", "The values with spin–orbit coupling rest on a further run, with no atom moved. All the others leave it out.", "The hull is built from a list of measured and predicted phases of these elements, in the same method. Most of those were relaxed by a learned potential and then loosely by DFT, which in a few left the potential's cell as it was.", "In our tests the cohesive energies of 22 transition metals missed by 0.4 eV per atom on average, and a compound carries its elements' errors in proportion.", "The states at the Fermi level are averaged over about 0.1 eV.", "Our list of phases has no other structure of this formula, so none was compared."], "structure": {"cell": {"a": 5.11, "c": 7.164}, "sites": [["Ca", "4d", 0, 0.5, 0.25], ["Ni", "2a", 0, 0, 0], ["Ir", "2b", 0, 0, 0.5], ["N", "4f", 0.2416, 0.2416, 0]], "relaxed_in": "r²SCAN", "before_relaxation": {"source": "a calculated one, made by putting other elements into a structure from the Materials Project or the Crystallography Open Database and relaxing it with the learned potential PET-OMat", "space_group": "P4_2/mnm", "cell": {"a": 5.151, "c": 7.182}, "sites": [["Ca", "4d", 0, 0.5, 0.25], ["Ni", "2a", 0, 0, 0], ["Ir", "2b", 0, 0, 0.5], ["N", "4f", 0.2419, 0.2419, 0]]}}, "values": {"formation_energy_eV_per_atom": -0.781, "energy_above_hull_meV_per_atom": 0, "cohesive_energy_eV_per_atom": 5.03, "band_gap_eV": 0.0, "states_at_fermi_level_per_eV_per_atom": 0.38, "unenhanced_sommerfeld_coefficient_mJ_per_K2_per_mol_of_atoms": 0.9, "density_g_per_cm3": 6.37, "volume_Å3_per_atom": 15.59, "magnetic_order": "none", "formation_energy_with_spin_orbit_eV_per_atom": -0.775, "band_gap_with_spin_orbit_eV": 0.0, "states_at_fermi_level_with_spin_orbit_per_eV_per_atom": 0.4, "dimensions_of_bonding": 3, "is_polar": false, "nearest_neighbours_Å": {"Ni–N": 1.75, "Ir–N": 1.87, "Ca–N": 2.54}, "neighbours": {"Ca": "4 N at 2.54 Å, 4 Ni at 3.12 Å and 4 Ir at 3.12 Å [CaN₄ tetrahedron, angles 91 to 120°]", "Ni": "2 N at 1.75 Å (180° apart) and 8 Ca at 3.12 Å", "Ir": "2 N at 1.87 Å (180° apart) and 8 Ca at 3.12 Å", "N": "1 Ni at 1.75 Å, 1 Ir at 1.87 Å (Ni–N–Ir 180°) and 4 Ca at 2.54 Å [NNiIrCa₄ octahedron]"}, "shortest_distances_of_other_pairs_Å": {"Ca–Ca": 3.58, "Ni–Ir": 3.58}, "lowest_mixture_of_other_formulas": [{"formula": "CaIrN", "space_group": "P4_2/mmc", "share_of_atoms": 0.5, "formation_energy_eV_per_atom": -0.755, "structure_is_from": "OQMD"}, {"formula": "CaNiN", "space_group": "P4_2/mmc", "share_of_atoms": 0.5, "formation_energy_eV_per_atom": -0.76, "structure_is_from": "the Materials Project"}], "energy_above_that_mixture_meV_per_atom": -23}, "notes_on_the_results": {"notes": ["Through its 4 N, Ca shares edges with 2 Ca, and corners with 8 Ca (Ca–N–Ca 90 to 177°). That count leaves out Ni and Ir.", "The formation energy is relative to fcc Ca, ferromagnetic fcc Ni, fcc Ir and N₂ molecules.", "The relaxed crystal is itself among the listed phases, one from our own calculations.", "No lower state came from starting with parallel or opposed spins."]}, "run_times": {"relaxation_and_ground_state": ["r²SCAN single point, 10 runs (12 atoms): from 8 s (245 k-points, light settings) to 21 s (490 k-points) on 4 vCPUs, summing to 2.3 min.", "r²SCAN single point, 5 runs (spin-polarised, light settings): from 11 s (12 atoms, 245 k-points) to 28 s (24 atoms, 128 k-points) on 16 vCPUs (AMD EPYC), summing to 1.8 min.", "r²SCAN relaxation, 2 runs (12 atoms): 10 s (200 k-points, 5 steps) and 13 s (490 k-points, 4 steps) on 16 vCPUs (AMD EPYC).", "r²SCAN single point with band energies (12 atoms, 256 k-points, bands at 138 k-points): 13 s on 16 vCPUs (AMD EPYC).", "r²SCAN single point with density of states (12 atoms, 108 k-points, 864-point k-mesh for the density of states): 22 s on 4 vCPUs (AMD EPYC).", "r²SCAN+SOC single point with density of states (12 atoms, 108 k-points, 864-point k-mesh for the density of states): 27 s on 16 vCPUs (AMD EPYC).", "Together these used 56 vCPU-minutes."]}}